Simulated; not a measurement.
{"formula": "CaTiSb", "space_group": "P4/nmm", "property": "magnetic ordering temperature, exchange couplings and magnons", "method": {"name": "r²SCAN linear response, with a classical Monte Carlo", "program": "The DFT code and UppASD 6.0.2"}, "notes": ["The spins are turned slightly, with all the electrons free to relax, and the energy is mapped on E = −Σ J e·e over pairs of unit vectors, so a positive J favours parallel spins.", "The model leaves out anisotropy, which can hold a collinear order against a small gain.", "The Curie–Weiss temperature is much rougher than an ordering temperature, and can have the wrong sign where couplings compete.", "A coupling's neighbours are the number of such pairs that an atom of its first site has, on average.", "The values leave out spin–orbit coupling.", "The remaining notes are on the crystal's structure and ground state.", "r²SCAN can give a metal moments that are too large, or that the real one lacks, and can choose the wrong order."], "caution": "Some of these results are doubtful; see the notes after them.", "structure": {"origin_choice": 2, "cell": {"a": 4.3, "c": 8.066}, "sites": [["Ca", "2c", 0.25, 0.25, 0.3402], ["Ti", "2a", 0.75, 0.25, 0], ["Sb", "2c", 0.25, 0.25, 0.7573]], "relaxed_in": "r²SCAN", "starting_structure": "a calculated one from the Alexandria database"}, "values": {"neel_temperature_K": null, "mean_field_temperature_K": null, "curie_weiss_temperature_K": -394, "model_keeps_the_order": false, "magnon_bandwidth_meV": null, "mean_spins_with_what_they_induce_μB": {"Ti": 1.2}, "chief_couplings": [{"pair": "Ti–Ti", "distance_Å": 3.04, "neighbours": 2, "spins": "opposed", "J_meV": -54.3}, {"pair": "Ti–Ti", "distance_Å": 3.04, "neighbours": 2, "spins": "parallel", "J_meV": 30.5}, {"pair": "Ti–Ti", "distance_Å": 4.3, "neighbours": 4, "spins": "opposed", "J_meV": -7.2}, {"pair": "Ti–Ti", "distance_Å": 6.08, "neighbours": 2, "spins": "parallel", "J_meV": -5.7}, {"pair": "Ti–Ti", "distance_Å": 6.08, "neighbours": 2, "spins": "parallel", "J_meV": -1.7}, {"pair": "Ti–Ti", "distance_Å": 6.8, "neighbours": 4, "spins": "parallel", "J_meV": -1.7}, {"pair": "Ti–Ti", "distance_Å": 6.8, "neighbours": 4, "spins": "opposed", "J_meV": 1.2}, {"pair": "Ti–Ti", "distance_Å": 9.14, "neighbours": 8, "spins": "parallel", "J_meV": -0.31}]}, "ground_state": {"method": "r²SCAN", "program": "dft", "energy_above_hull_meV_per_atom": 63, "magnetic_order": "antiferromagnetic"}, "notes_on_the_results": {"notes": ["In this calculation it is a metal.", "All of one atom's couplings add up to: Ti +173 meV. In such a sum each counts as positive where it favours this order. The model fades them out between 12 and 24 Å, and each sum is of the faded ones, though the chief couplings are given whole. Pairs that the crystal's symmetry relates have different couplings in this order, which no Heisenberg model on a rigid lattice would give. The couplings are therefore averaged for all but the magnons, and then add up to: Ti +15.4 meV. In the model, parallel spins lie 59 meV per spin above this order, with the structure held.", "Cooled in UppASD, the model ends in a spiral or canted state, 5.6 meV per spin below this order. That gain is 41.9% of the cooled state's energy. In that state the Ti–Ti pairs at 3.04 Å that are parallel in this order have a mean cosine of −0.50, and the Ti–Ti pairs at 4.30 Å that are opposed in this order have a mean cosine of +0.25.", "In a classical Monte Carlo (UppASD) the cooled state orders at 28 K, against 103 K in mean field. Since that state isn't the collinear order that was calculated, neither of its temperatures is given as a value. Couplings from small turns may not hold so far from the calculated order, so they suggest only that turning some spins would lower it.", "The response is on a k-mesh of 384 points, with a smearing of 0.1 eV.", "A metal's distant couplings converge slowly. In our test on 142 metals of up to 16 atoms, by the force theorem, a k-mesh 1.5 times as fine, with the couplings faded out by 36 Å, changed the mean-field temperature by a median 1%. It changed those stiffnesses and magnon speeds that we would give as values by a median 3%, and one in ten by over 14%, and it reversed the order's stability against small turns in 9 of the metals.", "The remaining notes are on the crystal's structure and ground state.", "The ground state's bands, in r²SCAN, touch or overlap only slightly, and that functional can close a real gap."]}, "run_times": {"this_property": ["r²SCAN single point (12 atoms, 64 k-points, spin-polarised, light settings): 20 s on 4 vCPUs (Intel Xeon).", "r²SCAN single point with exchange couplings (12 atoms, 384 k-points, spin-polarised): 6.2 min on 16 vCPUs (Intel Xeon).", "UppASD, classical Heisenberg Monte Carlo temperature scan with the model's ground state and spin waves (4 spins and 1,528 couplings per cell, supercells of some thousands of spins): 4.1 min on 2 vCPUs (Intel Xeon).", "Together these used 1.8 vCPU-hours."]}}